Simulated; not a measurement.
{"formula": "NiGeSe3", "space_group": "C2/m", "property": "large polarons", "method": {"name": "r²SCAN+rVV10, by Fröhlich's model and Feynman's solution of it, from the band masses, the Born charges and the vibrations at Γ, with the response to a field in r²SCAN", "program": "dft", "known_error": "In our tests on six simple semiconductors and halides, the electrons' coupling lay within 20% of the value that follows from measurements in five (listed by Devreese, arXiv:cond-mat/0004497) and was half of it in CuCl (whose measured phonon we took from memory), and holes, edges of d or f bands and compounds of Pb, Bi or Po weren't tested."}, "notes": ["Spin–orbit coupling is left out. Where an edge is made of the levels of Se, other than s levels, it can change that carrier's mass severalfold, and the other values change with the mass.", "Masses are in electron masses, at the polar phonons' energy from each band edge, and α is the Fröhlich coupling. The model leaves out short-range forces, which can trap a carrier whatever its α.", "Here k is in the reciprocal vectors of the cell that is given."], "caution": "Some of these results are doubtful; see the notes after them.", "structure": {"cell": {"a": 14.774, "b": 3.513, "c": 9.271, "beta": 104.78}, "sites": [["Ni", "4i", 0.1194, 0, 0.4676], ["Ge", "4i", 0.4133, 0, 0.2017], ["Se", "4i", 0.1303, 0, 0.9699], ["Se", "4i", 0.3159, 0, 0.3728], ["Se", "4i", 0.4204, 0, 0.7003]], "relaxed_in": "r²SCAN+rVV10", "starting_structure": "a calculated one from the Alexandria database"}, "values": {"electron_frohlich_coupling": 0.146, "electron_polaron_binding_meV": 4.0, "electron_polaron_mass_m_e": 0.51, "hole_frohlich_coupling": 0.204, "hole_polaron_binding_meV": 5.8, "hole_polaron_mass_m_e": 1.4, "mean_longitudinal_polar_phonon_meV": 28}, "ground_state": {"method": "r²SCAN+rVV10", "program": "dft", "energy_above_hull_meV_per_atom": 49, "magnetic_order": "none"}, "notes_on_the_results": {"notes": ["ε∞ is 9.88 and ε₀ is 10.8, and 1/ε∞ − 1/ε₀, as a mean over directions, is 0.00832. The longitudinal polar modes that screen most lie between 12 and 39 meV. One mean stands for them only roughly.", "Electrons, at a point near k = (0, 0.23, 0.5): the conductivity mass is 0.50, and α uses ⟨√m⟩² = 0.58. Summed over the polar modes, α is 0.15, and with a mean phonon of 27 meV the length √(ħ/2mω) is 15.4 Å. The polaron is bound by 4.0 meV, and its mass is 0.51. With the band's anisotropy, the coupling adds to the polaron's mass, to first order, as α = 0.17 would in a round band. By direction and band, the masses run from about 0.33 to 2.0 or more, so one mass stands for them only roughly. Another valley at a point near k = (0.24, 0.35, −0.36), 0.13 eV further from the gap, is left out.", "Holes, at a point near k = (0.16, 0.02, 0.4): the conductivity mass is 1.3, and α uses ⟨√m⟩² = 1.2. Summed over the polar modes, α is 0.20, and with a mean phonon of 29 meV the length √(ħ/2mω) is 10.6 Å. The polaron is bound by 5.8 meV, and its mass is 1.4.", "Each band within 0.12 eV of an edge is calculated out to 0.4 Å⁻¹ from it, and interpolated smoothly between the calculated directions. The conductivity mass is from the carriers' mean squared speed in those bands, by Boltzmann's weights. Their kT is set to two fifths of the phonons' energy, so that a parabolic band's current would be carried at that energy.", "For the coupling and the range of masses, a band is taken as a parabola in each direction, which understates α and the polaron's mass where it flattens further out. Where it doesn't reach the phonons' energy, the parabola is fitted where it comes nearest to that, and is rough. In the coupling, a split-off band counts by its Boltzmann factor at 300 K, or is left out if it's over 0.04 eV away and flat in some direction. A polaron's mass is the conductivity mass times the factor that Feynman's whole solution gives for the ellipsoid that best fits its band.", "With so narrow a calculated gap, ε∞ and a light band's mass can be far off, and the polarons' values with them.", "The remaining notes are on the crystal's structure and ground state.", "The crystal's relaxation moved far from the starting structure.", "At its size, the gap in r²SCAN+rVV10 is typically 20 to 40% too narrow, by our tests, and can be under half the real one."]}, "run_times": {"this_property": ["r²SCAN+rVV10 finite-difference Γ-point phonons with their ground state (10 atoms, 120 k-points): 4.2 min on 16 vCPUs (Intel Xeon).", "r²SCAN DFPT permittivity and Born charges with their ground state (10 atoms, 120 k-points, further k-points of its own for the field's response): 87 s on 16 vCPUs (AMD EPYC).", "r²SCAN+rVV10 single point with band energies, 3 runs (10 atoms, 120 k-points): from 11 s (bands at 23 k-points) to 40 s (bands at 393 k-points) on 16 vCPUs (Intel Xeon), summing to 71 s.", "r²SCAN+rVV10 single point with band energies, 3 runs (10 atoms, 120 k-points): from 23 s (bands at 1 k-point) to 34 s (bands at 15 k-points) on 4 vCPUs (Intel Xeon), summing to 89 s.", "Together these used 1.9 vCPU-hours."]}}